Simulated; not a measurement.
{"formula": "Pd8GaAl2", "space_group": "C2/m", "property": "orbital make-up of the electronic states", "method": {"name": "r²SCAN, with Löwdin's projections of the states", "program": "our DFT code", "known_error": "In our tests on 61 crystals, our DFT code and VASP agreed within 0.05 eV on a centre and 1 point on a share nine times in ten, but another choice of orbitals often changes a share by 10 to 60% of itself, and typically moves a centre by 0.1 eV, or by 0.3 for an early metal's d and 0.7 for a metal's p."}, "notes": ["Our DFT code projects the states on free atoms' orbitals, made orthogonal by Löwdin's method, and our own script averages over energy, so counts and shares are approximate.", "A shell's centre is the mean energy of the middle 80% of its filled states, over all its element's atoms, and its marks are the means around their 10% and 90% points. Its count includes its share of the bonds, so a formally empty shell has one too.", "Energies are from the Fermi level, and states are counted down to −12 eV, or −17 for Ga 4s, Ga 4p and Al 3p. A shell may have gaps between its marks, so its centre is a mean and needn't be a level. Weight in a distant band can pull a mark far out, and the centre too.", "Densities of states are of both spins, and are converged to about 5%, except beside narrow peaks and in dips. Those at the Fermi level are averaged over about 0.1 eV, so beside a steep edge they take in its tail.", "The rest of the states lies in shells that aren't named, such as most elements' outer s, or in no orbital, as between the atoms. Most metals' empty p shells aren't projected on, so their neighbours' counts and shares take in part of that weight."], "structure": {"cell": {"a": 13.607, "b": 4.095, "c": 6.057, "beta": 107.49}, "sites": [["Pd", "4i", 0.1019, 0, 0.4641], ["Pd", "4i", 0.1727, 0, 0.9361], ["Pd", "4i", 0.3351, 0, 0.7658], ["Pd", "4i", 0.4642, 0, 0.2532], ["Ga", "2a", 0, 0, 0], ["Al", "4i", 0.2904, 0, 0.336]], "relaxed_in": "r²SCAN", "starting_structure": "a calculated one from the Alexandria database"}, "values": {"filled_shells": {"Pd 4d": {"electrons_per_atom": 9.4, "centre_eV": -3.0, "lower_mark_eV": -5.0, "upper_mark_eV": -1.2}, "Ga 4s": {"electrons_per_atom": 1.2, "centre_eV": -6.92, "lower_mark_eV": -8.5, "upper_mark_eV": -1.7}, "Ga 4p": {"electrons_per_atom": 2.0, "centre_eV": -3.68, "lower_mark_eV": -5.7, "upper_mark_eV": -0.8}, "Al 3p": {"electrons_per_atom": 1.9, "centre_eV": -4.04, "lower_mark_eV": -6.3, "upper_mark_eV": -1.0}}, "states_at_the_fermi_level_per_eV_per_atom": 0.34, "mean_states_per_eV_per_atom_in_ranges_from_the_fermi_level": {"−1.5 to 0 eV": 0.85, "−0.3 to 0 eV": 0.34, "0 to 0.3 eV": 0.36, "0 to 1.5 eV": 0.32}, "shares_at_the_fermi_level_percent": {"Pd 4d": 53, "Al 3p": 18, "Ga 4p": 9, "Ga 4s": 2, "the rest": 19}, "states_at_the_fermi_level_per_eV_per_atom_of_its_element": {"Pd 4d": 0.25, "Ga 4s": 0.085, "Ga 4p": 0.33, "Al 3p": 0.33}}, "ground_state": {"method": "r²SCAN", "program": "our DFT code", "energy_above_hull_meV_per_atom": 33, "magnetic_order": "none"}, "notes_on_the_results": {"notes": ["Within 1.5 eV of the Fermi level the density of states, per eV and atom and averaged over about 0.1 eV, is highest (1.54) at the lower end of that range. Within 1.5 eV of the Fermi level it is lowest (0.29) at +1.15 eV."]}, "run_times": {"this_property": ["Our DFT code, r²SCAN single point with density of states (11 atoms, 486 k-points, 3,468-point k-mesh for the density of states): 65 s on 16 vCPUs (AMD EPYC)."]}}